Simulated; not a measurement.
{"formula": "YOsB4", "space_group": "Pbam", "property": "plasma frequency and Fermi velocity", "method": {"name": "r²SCAN", "program": "The DFT code and BoltzTraP2 26.3.1", "known_error": "In our tests on 28 metals, its plasma frequencies missed the measured ones by 13% in the median and were mostly too high, most of all in the magnets Fe and FeSn, at 1.7 and 2.6 times the measured."}, "notes": ["BoltzTraP2 interpolated the bands from 390 irreducible k-points. The sums over the Fermi surface are at 300 K, without spin–orbit coupling. The plasma frequency is Drude's, unscreened. All electrons are taken to have one mean free path λ, which isn't calculated. Correlations that make electrons heavier are left out."], "values": {"plasma_frequency_eV": 2.92, "rms_fermi_velocity_1e5_m_per_s": 4.92, "resistivity_times_mean_free_path_1e-16_ohm_m2": 30.2, "lowest_plasma_frequency_eV": 2.64, "highest_plasma_frequency_eV": 3.06, "resistivity_times_mean_free_path_along_best_axis_1e-16_ohm_m2": 26.2, "resistivity_times_mean_free_path_along_worst_axis_1e-16_ohm_m2": 35.8}, "structure": {"cell": {"a": 5.957, "b": 11.527, "c": 3.566}, "sites": [["Y", "4g", 0.1281, 0.1501, 0], ["Os", "4g", 0.1407, 0.4066, 0], ["B", "4h", 0.025, 0.691, 0.5], ["B", "4h", 0.1121, 0.5466, 0.5], ["B", "4h", 0.137, 0.97, 0.5], ["B", "4h", 0.2116, 0.8146, 0.5]], "relaxed_in": "r²SCAN", "starting_structure": "a calculated one from the Materials Project"}, "ground_state": {"method": "r²SCAN", "program": "dft", "energy_above_hull_meV_per_atom": 0, "magnetic_order": "none"}, "notes_on_the_results": {"notes": ["The plasma frequency is 3.06 eV along a, 3.04 along b and 2.64 along c, with a root mean square of 2.92. On their own k-mesh, these sums have 0.14 states per eV and atom at the Fermi level.", "The resistivity times λ is 26.2 × 10⁻¹⁶ Ω m² along a, 30.2 along b and 35.8 along c, with a harmonic mean of 30.2."]}, "run_times": {"this_property": ["r²SCAN single point with band energies, 5 runs (24 atoms, 210 k-points): from 11 s (bands at 66 k-points) to 24 s (bands at 390 k-points) on 16 vCPUs (AMD EPYC), summing to 1.7 min.", "BoltzTraP2, band interpolation and Boltzmann transport, 3 runs (24 atoms, 7 bands): from 3 s (66 irreducible k-points) to 5 s (390 irreducible k-points) on 4 vCPUs (Intel Xeon), summing to 11 s.", "Together these used 27 vCPU-minutes."]}}